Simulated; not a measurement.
{"formula": "Y2TiO5", "space_group": "Pnma", "property": "electric field gradients and quadrupole couplings", "method": {"name": "r²SCAN", "program": "dft", "known_error": "In our tests on 74 crystals, 83 quadrupole couplings of various elements lay typically 10% from the measured ones, and within 25% four times in five, though small ones can be far off."}, "notes": ["The gradients are for atoms at rest. Vzz is the tensor's principal value of largest size. A coupling is the size of eQVzz/h, for the isotope's tabulated quadrupole moment Q (Stone, IAEA, INDC(NDS)-0833, 2021). A site's number counts its element's sites in the structure's order.", "The remaining notes are on the crystal's structure and ground state.", "In a wide-gap oxide of Ti, V, Nb, Ta, Mo or W, the gap in r²SCAN is typically 0 to 15% below the measured edge of absorption, by our tests."], "caution": "Some of these results are doubtful; see the notes after them.", "structure": {"cell": {"a": 10.342, "b": 3.687, "c": 11.242}, "sites": [["Y", "4c", 0.1157, 0.25, 0.2231], ["Y", "4c", 0.1362, 0.25, 0.5564], ["Ti", "4c", 0.1737, 0.25, 0.8809], ["O", "4c", 0.0065, 0.25, 0.8459], ["O", "4c", 0.2249, 0.25, 0.043], ["O", "4c", 0.2561, 0.25, 0.7299], ["O", "4c", 0.2652, 0.25, 0.3837], ["O", "4c", 0.4944, 0.25, 0.1052]], "relaxed_in": "r²SCAN", "starting_structure": "a calculated one from the Materials Project"}, "values": {"sites": {"Y1": {"Vzz_1e21_V_per_m2": 5.58, "asymmetry": 0.04}, "Y2": {"Vzz_1e21_V_per_m2": 5.76, "asymmetry": 0.14}, "Ti": {"Vzz_1e21_V_per_m2": -4.61, "asymmetry": 0.13, "Vzz_axis": "towards a neighbouring O", "isotope": "49Ti", "quadrupole_coupling_size_MHz": 27.6, "highest_NQR_line_MHz": 5.9}, "O1": {"Vzz_1e21_V_per_m2": -1.24, "asymmetry": 0.84, "isotope": "17O", "quadrupole_coupling_size_MHz": 0.769, "highest_NQR_line_MHz": 0.209}, "O2": {"Vzz_1e21_V_per_m2": -2.11, "asymmetry": 0.62, "isotope": "17O", "quadrupole_coupling_size_MHz": 1.31, "highest_NQR_line_MHz": 0.368}, "O3": {"Vzz_1e21_V_per_m2": -2.11, "asymmetry": 0.82, "isotope": "17O", "quadrupole_coupling_size_MHz": 1.3, "highest_NQR_line_MHz": 0.355}, "O4": {"Vzz_1e21_V_per_m2": -3.56, "asymmetry": 0.73, "isotope": "17O", "quadrupole_coupling_size_MHz": 2.2, "highest_NQR_line_MHz": 0.609}, "O5": {"Vzz_1e21_V_per_m2": 1.55, "asymmetry": 0.79, "isotope": "17O", "quadrupole_coupling_size_MHz": 0.961, "highest_NQR_line_MHz": 0.263}}}, "ground_state": {"method": "r²SCAN", "program": "dft", "energy_above_hull_meV_per_atom": 0, "magnetic_order": "none"}, "notes_on_the_results": {"notes": ["Where the asymmetry is near 1, Vzz's sign and axis say little."]}, "run_times": {"this_property": ["r²SCAN single point with electric field gradients (32 atoms, 90 k-points): 11 s on 16 vCPUs (AMD EPYC)."]}}